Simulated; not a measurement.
{"molecule": "Mo(PMe3)", "what": "How (trimethylphosphine)molybdenum ionises, takes up an electron and breaks into ions, in the gas", "formula": "C3H9MoP", "ligands": {"PMe3": "trimethylphosphine"}, "about": "Each species is calculated as one molecule in vacuum, in its lowest form found. Molecules are chosen to fill series, and some have never been made.", "series": ["The ions of M(PMe3), in the gas", "The ions of MoL (L neutral), in the gas", "The ions of MoClₙ(PMe3), in the gas", "The ions of Mo(CO)ₙ(PMe3), in the gas", "Ions by the loss of PMe3 from M(PMe3), in the gas", "Ions by the loss of L from MoL (L neutral), in the gas", "Ions by the loss of PMe3 from MoClₙ(PMe3), in the gas", "Ions by the loss of PMe3 from Mo(CO)ₙ(PMe3), in the gas"], "method": {"program": "PySCF 2.15.1, with density fitting. Our own code converges most of its orbitals, by direct minimisation, moves the atoms, and does some of its sums in a faster order.", "structures": "Relaxed in ωB97X-D3(BJ) and def2-TZVP (def2-SVP on C and H past 12 atoms), with core potentials beyond Kr, and with diffuse s and p functions for an anion. Differences of its forces gave the harmonic vibrations. Hirshfeld's charges and spins rest on spherical, spin-restricted Hartree–Fock atoms in their ground configurations, with fractional fillings.", "search": "A neutral's shapes, conformers and spins were searched with the learned potential OrbMol-v2, and then with DFT. Each ion was relaxed in its likely spins, first in def2-SVP, from the neutral's structure, from forms that the potential proposed and, with up to 8 atoms, from stretched and bent ones. It's the lowest form that any start reached, even if its bonds changed. Other isomers weren't searched for, and may lie lower. A second search for Mo(PMe3)⁻ started with a neutral ligand pulled off.", "energies": "Differences of single points on those structures, with all electrons and scalar relativity (X2C), in x2c-TZVPPall with diffuse s, p and d functions (on H, x2c-TZVPall with a diffuse s). Each electronic state is the lowest found in ωB97X-D3(BJ), and the other methods start from it. Open shells are unrestricted, and so is a singlet where that was found to lower it. The main method is ωB97M-V, whose VV10 term is added after convergence, and B2GP-PLYP is a double hybrid. Each species has the spin that is lowest in ωB97M-V, unless all three other functionals put another lower. PBE0, and r²SCAN more so, tend to spread a hole or an extra electron too widely, which makes such ions too stable. An anion counts only if it holds its electron, in ωB97M-V and at its own structure, since the energy of one that doesn't depends on the basis.", "CCSD(T)": "On BHandHLYP's determinant of the same state, in x2c-QZVPPall with diffuse s to f functions (on H, x2c-TZVPPall with diffuse s and p). The empty orbitals are cut to the natural ones with fillings over about 10⁻⁴, and MP2 adds the rest. The valence is correlated, with the outer core of groups 1 to 12 and the filled d shell of groups 13 and 14. It isn't extrapolated to a complete basis.", "shared_terms": "Every method's value includes the same spin–orbit shift, from two-component X2C with Boettger's screening, in a split-valence basis, with 30% exact and 70% non-collinear Slater exchange, whose spin part is scaled where a transition metal's spin would otherwise change. In tests that scaling itself lowered a state by up to 0.14 eV (2% of an ionisation energy), and which states had it isn't recorded. The shift can also miss much of a degenerate level's lowering, which matters most in small radicals of heavy metals. Adiabatic values and thresholds are for 0 K, with the same unscaled zero-point energies. Vertical ones have none. An affinity is positive where the anion lies below the neutral.", "neutrals_whose_search_was_refined_in_PBE0-D3(BJ)_in_dft": ["PMe3"]}, "checks_against_measurements": ["On 24 measured vertical ionisation energies of transition metals' compounds (d⁰ and d¹⁰ halides and oxides, metallocenes and two carbonyls), ωB97M-V is off by a mean of 0.22 eV (2.3%), which passes the limit of 5% that was set beforehand, as do its trends. It had no case like this one, so this counts as unchecked.", "On 23 measured adiabatic ionisation energies of transition metals' compounds (small oxides, carbonyls, Cp compounds and three monofluorides), ωB97M-V is off by a mean of 0.22 eV (2.9%), which passes the limit of 5% that was set beforehand, as do its trends. It had no case like this one, so this counts as unchecked.", "On 36 measured adiabatic electron affinities of transition metals' compounds (mostly oxides and carbonyls, with only two halides), ωB97M-V is off by a mean of 0.20 eV (9.8%), which passes the limit of 12% that was set beforehand, as do its trends. It had no case like this one, so this counts as unchecked.", "On 14 measured vertical detachment energies (two thirds of them of metal halides' closed-shell anions), ωB97M-V is off by a mean of 0.13 eV (2.7%), but that is too few to judge. It gave no value for 1 more. Its mean signed error is -2.0%, and its largest is 0.22 eV. Its differences between related molecules are 17% off, and 5 of the 5 that are clearly not zero have the right sign. The other methods' mean errors are PBE0-D3(BJ) 11.1% on 14, r²SCAN-D4 15.0% on 14, B2GP-PLYP-D3(BJ) 5.4% on 14, CCSD(T) 1.2% on 14.", "On 16 measured thresholds of dissociative ionisation (of halomethanes, three hydrides and three carbonyls), ωB97M-V is off by a mean of 0.25 eV (2.1%), which passes the limit of 3% that was set beforehand, as do its trends. It had no case like this one, so this counts as unchecked.", "Vertical affinities and the other thresholds have no check of their own."], "check_of_the_search": "120 of these molecules, of up to 25 atoms, were drawn at random and calculated again from other starts, with twice the search. Of 63 main-group ones, 59 kept their ionisation energies and adiabatic affinity within 0.05 eV (about 0.5% of an ionisation energy), and in 1 a value changed by over 0.2 eV or only one search found the ion. Of 57 with a transition metal, 54 kept their ionisation energies and adiabatic affinity within 0.05 eV (about 0.5% of an ionisation energy), and in none a value changed by over 0.2 eV or only one search found the ion.", "check_in_a_second_code": "Psi4 1.11 repeated ωB97M-V's single points for 56 small molecules drawn at random, from its own first guess and with no search for the electronic state. Of 99 adiabatic ionisation energies and affinities, 88 agree within 0.02 eV (about 0.2% of an ionisation energy, or 1% of an affinity), and 9 differ by over 0.1 eV. In 8 of those Psi4's total energies are the higher, as they would be if it stopped in a higher state. The median difference is 0.3 meV. ", "doubts": ["Some of these results are doubtful; see the notes after them."], "ionisation": {"vertical_ionisation_energy": {"eV": {"ωB97M-V": 4.93, "PBE0-D3(BJ)": 5.01, "r²SCAN-D4": 5.12, "B2GP-PLYP-D3(BJ)": 4.91, "CCSD(T)": 5.06}, "agreement": "They agree on its sign, and span 0.21 eV (4% of ωB97M-V's).", "of_which_eV": {"spin–orbit": 0.0}}, "adiabatic_ionisation_energy": {"eV": {"ωB97M-V": 4.87, "PBE0-D3(BJ)": 4.9, "r²SCAN-D4": 4.99, "B2GP-PLYP-D3(BJ)": 4.81, "CCSD(T)": 4.97}, "agreement": "They agree on its sign, and span 0.18 eV (4% of ωB97M-V's).", "of_which_eV": {"zero-point": 0.02, "spin–orbit": 0.0}}, "the_ion's_relaxation_from_the_neutral's_structure_in_ωB97M-V_eV": -0.09, "the_orbital_that_is_emptied_in_ωB97M-V": {"percent_on": {"Mo 5s": 59, "Mo 4d": 13, "P 3p": 9, "P 3s": 6, "beyond the free atoms' filled and partly filled shells": 10}, "rms_radius_Å": 2.2, "without_that_electron_it_is_a": "sextet"}}, "attachment": {"vertical_electron_affinity": {"eV": {"ωB97M-V": 0.17, "PBE0-D3(BJ)": 0.02, "r²SCAN-D4": 0.04, "B2GP-PLYP-D3(BJ)": -0.01, "CCSD(T)": 0.25}, "agreement": "They leave its sign open, as one is within 0.05 eV of zero, and span 0.26 eV (153% of ωB97M-V's).", "of_which_eV": {"spin–orbit": 0.0}}, "adiabatic_electron_affinity": {"the_ion_is": "loosely held pieces", "eV": {"ωB97M-V": 0.44, "PBE0-D3(BJ)": 0.1, "r²SCAN-D4": 0.08, "B2GP-PLYP-D3(BJ)": 0.24, "CCSD(T)": 0.47}, "agreement": "They agree on its sign, and span 0.39 eV (89% of ωB97M-V's).", "of_which_eV": {"zero-point": 0.02, "spin–orbit": 0.0}}, "anion's_vertical_detachment_energy": {"the_ion_is": "loosely held pieces", "eV": {"ωB97M-V": 0.84, "PBE0-D3(BJ)": 0.5, "r²SCAN-D4": 0.44, "B2GP-PLYP-D3(BJ)": 0.68, "CCSD(T)": 0.85}, "agreement": "They agree on its sign, and span 0.41 eV (49% of ωB97M-V's).", "of_which_eV": {"spin–orbit": 0.0}}, "the_ion's_relaxation_from_the_neutral's_structure_in_ωB97M-V_eV": -0.25, "the_extra_electron's_orbital_in_the_relaxed_anion_in_ωB97M-V": {"percent_on": {"Mo 5s": 95}, "rms_radius_Å": 2.8, "without_that_electron_it_is_a": "septet"}, "notes": ["Mo(PMe3)⁻ has 1 stretched or broken Mo–P bond (5.03 Å). Without the long bond, its pieces are Mo (Hirshfeld charge -0.84) and C3H9P (Hirshfeld charge -0.16).", "A spectrum is unlikely to show the adiabatic value, since that form is so unlike the neutral, and a barrier may lie between them.", "In the search's def2-SVP, the lowest form with the neutral's bonds is a sextet 0.1 eV higher, which may not be a minimum."]}, "breaking": {"a_threshold_is": "The least energy that an electron has to bring, for two parts at rest in their lowest forms. An ion can appear later than that, since no barrier or rate of breaking is calculated, and attachment happens only at the molecule's resonances, which aren't calculated either. A negative threshold means that the step gives out energy. To break a bond into neutrals or an ion pair, an electron usually has to excite the molecule first, which can take several eV more than the energy given. Only the breaks that are listed were calculated, and another, such as one within a ligand or the loss of H2 or HX, may need less.", "breaks": [{"parts": [{"species": "Mo", "name": "molybdenum atom", "spins": {"Mo": "septet", "Mo⁺": "sextet", "Mo⁻": "sextet"}, "in_ωB97M-V_eV": {"adiabatic ionisation energy": 6.91, "adiabatic electron affinity": 0.62}}, {"species": "PMe3", "name": "trimethylphosphine", "spins": {"PMe3": "singlet", "PMe3⁺": "doublet"}, "in_ωB97M-V_eV": {"adiabatic ionisation energy": 7.79}, "notes": ["No form of PMe3⁻ was found that holds its electron and lies less than 1 eV above PMe3, in ωB97X-D3(BJ) and without zero-point energy."]}], "thresholds": [{"bond dissociation energy at 0 K": "Mo(PMe3) → Mo + PMe3", "eV": {"ωB97M-V": 0.39, "PBE0-D3(BJ)": 0.5, "r²SCAN-D4": 0.45, "B2GP-PLYP-D3(BJ)": 0.54, "CCSD(T)": 0.43}, "agreement": "They agree on its sign, and span 0.15 eV (38% of ωB97M-V's).", "of_which_eV": {"zero-point": -0.03, "spin–orbit": 0.0}}, {"dissociative ionisation": "e⁻ + Mo(PMe3) → Mo⁺ + PMe3 + 2 e⁻", "eV": {"ωB97M-V": 7.3, "PBE0-D3(BJ)": 7.7, "r²SCAN-D4": 7.93, "B2GP-PLYP-D3(BJ)": 7.51, "CCSD(T)": 7.51}, "agreement": "They agree on its sign, and span 0.63 eV (9% of ωB97M-V's).", "of_which_eV": {"zero-point": -0.03, "spin–orbit": 0.0}, "dissociation_energy_of_Mo(PMe3)⁺_into_these_in_ωB97M-V_eV": 2.44}, {"dissociative ionisation": "e⁻ + Mo(PMe3) → Mo + PMe3⁺ + 2 e⁻", "eV": {"ωB97M-V": 8.18, "PBE0-D3(BJ)": 8.08, "r²SCAN-D4": 7.97, "B2GP-PLYP-D3(BJ)": 8.22, "CCSD(T)": 8.28}, "agreement": "They agree on its sign, and span 0.31 eV (4% of ωB97M-V's).", "of_which_eV": {"zero-point": -0.04, "spin–orbit": 0.0}, "dissociation_energy_of_Mo(PMe3)⁺_into_these_in_ωB97M-V_eV": 3.32}, {"dissociative attachment": "e⁻ + Mo(PMe3) → Mo⁻ + PMe3", "eV": {"ωB97M-V": -0.23, "PBE0-D3(BJ)": 0.16, "r²SCAN-D4": 0.13, "B2GP-PLYP-D3(BJ)": -0.03, "CCSD(T)": -0.27}, "agreement": "They disagree on its sign, and span 0.43 eV (187% of ωB97M-V's).", "of_which_eV": {"zero-point": -0.03, "spin–orbit": 0.0}, "dissociation_energy_of_Mo(PMe3)⁻_into_these_in_ωB97M-V_eV": 0.21}, {"ion pair": "e⁻ + Mo(PMe3) → Mo⁻ + PMe3⁺ + e⁻", "eV": {"ωB97M-V": 7.56, "PBE0-D3(BJ)": 7.73, "r²SCAN-D4": 7.64, "B2GP-PLYP-D3(BJ)": 7.65, "CCSD(T)": 7.57}, "agreement": "They agree on its sign, and span 0.17 eV (2% of ωB97M-V's).", "of_which_eV": {"zero-point": -0.04, "spin–orbit": 0.0}}]}], "notes": ["In ωB97M-V the lowest dissociative ionisation here is e⁻ + Mo(PMe3) → Mo⁺ + PMe3 + 2 e⁻, at 7.30 eV. It's the lowest in the other methods too."]}, "structures": [{"species": "Mo(PMe3)", "spin": "septet", "⟨S²⟩_in_ωB97M-V": 12.0, "spins_relaxed": ["singlet", "triplet", "quintet", "septet"], "electronic_energies_of_other_low_spins_over_this_one_eV": {"quintet": {"ωB97M-V": 0.07, "PBE0-D3(BJ)": 0.47, "r²SCAN-D4": 0.56, "B2GP-PLYP-D3(BJ)": 0.19}}, "starts_relaxed": {"by the learned potential": 84, "by DFT": 4}, "in_ωB97X-D3(BJ)": {"parts": [{"part": "Mo", "count": 1, "Hirshfeld_charge_e": -0.19, "Hirshfeld_spin": 5.7}, {"part": "PMe3", "count": 1, "distances_Å": {"Mo–P": 2.637}, "Hirshfeld_charge_e": 0.2, "Hirshfeld_spin": 0.3}], "zero_point_energy_eV": 3.115, "atoms_Å": "Mo 0.000 0.000 0.000; C -1.900 3.170 0.958; P -2.048 1.660 -0.061; C -3.653 0.990 0.498; C -2.483 2.355 -1.694; H -1.018 3.743 0.635; H -2.795 3.807 0.877; H -1.752 2.886 2.011; H -4.453 1.745 0.442; H -3.560 0.639 1.537; H -3.927 0.128 -0.128; H -2.720 1.535 -2.388; H -3.347 3.036 -1.631; H -1.620 2.903 -2.099"}}, {"species": "Mo(PMe3)⁺", "spin": "sextet", "⟨S²⟩_in_ωB97M-V": 8.76, "spins_relaxed": ["doublet", "quartet", "sextet", "octet"], "starts_relaxed": {"by the learned potential": 34, "by DFT": 6}, "in_ωB97X-D3(BJ)": {"parts": [{"part": "Mo", "count": 1, "Hirshfeld_charge_e": 0.52, "Hirshfeld_spin": 4.82}, {"part": "PMe3", "count": 1, "distances_Å": {"Mo–P": 2.494}, "Hirshfeld_charge_e": 0.48, "Hirshfeld_spin": 0.18}], "zero_point_energy_eV": 3.14, "atoms_Å": "Mo 0.000 0.000 0.000; C -1.708 3.036 0.986; P -1.939 1.567 -0.050; C -3.487 0.819 0.526; C -2.309 2.207 -1.705; H -0.826 3.599 0.648; H -2.595 3.686 0.922; H -1.557 2.738 2.033; H -4.302 1.557 0.480; H -3.374 0.473 1.563; H -3.747 -0.041 -0.107; H -2.544 1.376 -2.386; H -3.171 2.890 -1.662; H -1.440 2.752 -2.100"}}, {"species": "Mo(PMe3)⁻", "spin": "sextet", "⟨S²⟩_in_ωB97M-V": 8.78, "spins_relaxed": ["doublet", "quartet", "sextet", "octet"], "starts_relaxed": {"by the learned potential": 34, "by DFT": 12}, "in_ωB97X-D3(BJ)": {"parts": [{"part": "Mo", "count": 1, "Hirshfeld_charge_e": -0.84, "Hirshfeld_spin": 4.95}, {"part": "PMe3", "count": 1, "distances_Å": {"Mo–P": 5.031}, "Hirshfeld_charge_e": -0.16, "Hirshfeld_spin": 0.05}], "zero_point_energy_eV": 3.095, "atoms_Å": "Mo 0.000 0.000 0.000; C -3.449 1.145 -2.593; P -4.262 2.280 -1.397; C -4.300 1.187 0.080; C -2.823 3.336 -0.955; H -3.202 1.696 -3.515; H -2.525 0.711 -2.176; H -4.141 0.331 -2.858; H -3.309 0.749 0.286; H -5.026 0.374 -0.082; H -4.627 1.765 0.959; H -3.094 3.996 -0.116; H -1.948 2.729 -0.667; H -2.553 3.970 -1.814"}}], "notes_on_the_results": {"doubts": ["The quintet of Mo(PMe3) lies too close to its septet to be sure of its spin.", "In the reference determinant of B2GP-PLYP-D3(BJ), Mo(PMe3)⁻ at the neutral's structure is a mixture of spins (⟨S²⟩ is 9.51, against 8.75 for a pure sextet), which makes B2GP-PLYP-D3(BJ) less sure.", "In B2GP-PLYP-D3(BJ), Mo(PMe3)⁻ at the neutral's structure slid away from the electronic state that it started in."]}, "run_times": ["search over shapes, conformers and spins, with the learned potential OrbMol-v2 (14 atoms): 65 s on 4 vCPUs (AMD EPYC).", "ωB97X-D3(BJ) relaxations of a neutral species, with its vibrations, and its single points in four functionals and with spin–orbit coupling, and its ions at that structure, its Hartree–Fock orbitals and its dipole in small fields, in PySCF (14 atoms): 972 s on 8 vCPUs (AMD EPYC).", "CCSD(T) in a quadruple-zeta basis, in PySCF, 6 runs (14 atoms): 1,718 to 4,301 s each on 16 vCPUs (AMD EPYC, Intel Xeon).", "search over the ions' shapes, conformers and spins, with the learned potential OrbMol-v2, 2 runs (13 to 14 atoms): 29 to 39 s each on 4 vCPUs (AMD EPYC, Intel Xeon).", "ωB97X-D3(BJ) relaxations of a cation, with its vibrations, and its single points in four functionals and with spin–orbit coupling, in PySCF (14 atoms): 523 s on 8 vCPUs (AMD EPYC).", "ωB97X-D3(BJ) relaxations of an anion, with its vibrations, and its single points in four functionals and with spin–orbit coupling, in PySCF (14 atoms): 1,112 s on 8 vCPUs (AMD EPYC).", "ωB97X-D3(BJ) relaxations of an anion, with its vibrations, and its single points in four functionals and with spin–orbit coupling, in PySCF (14 atoms): 523 s on 16 vCPUs (AMD EPYC).", "ωB97X-D3(BJ) relaxations of a neutral species, with its vibrations, and its single points in four functionals and with spin–orbit coupling, and its ions at that structure, its Hartree–Fock orbitals and its dipole in small fields, in PySCF, 2 runs (1 to 13 atoms): 51 to 248 s each on 4 vCPUs (AMD EPYC).", "CCSD(T) in a quadruple-zeta basis, in PySCF, 3 runs (1 atoms): 22 to 31 s each on 4 vCPUs (AMD EPYC).", "ωB97X-D3(BJ) relaxations of a cation, with its vibrations, and its single points in four functionals and with spin–orbit coupling, in PySCF, 2 runs (1 to 13 atoms): 43 to 298 s each on 4 vCPUs (AMD EPYC).", "ωB97X-D3(BJ) relaxations of an anion, with its vibrations, and its single points in four functionals and with spin–orbit coupling, in PySCF (1 atoms): 40 s on 4 vCPUs (AMD EPYC).", "CCSD(T) in a quadruple-zeta basis, in PySCF, 2 runs (13 atoms): 243 to 280 s each on 8 vCPUs (AMD EPYC).", "ωB97X-D3(BJ) relaxations of an anion, in PySCF (13 atoms): 48 s on 4 vCPUs (AMD EPYC)."]}